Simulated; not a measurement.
{"formula": "La5V3O7Se6", "space_group": "Pmmn", "property": "lattice thermal conductivity", "of": {"temperature_K": 600}, "method": {"name": "the phonons' Boltzmann equation by relaxation times, with three-phonon and isotope scattering but none by electrons or spins, and wave-like tunnelling between branches, on forces from r²SCAN", "program": "The DFT code and phono3py 4.13, with our own scripts for the force constants", "known_error": "In our tests near 300 K, some in PBEsol, crystals that were too anharmonic for this method or had imaginary modes came out at 0.3 to 4 times the measured value."}, "notes": ["An element's sites are numbered in the order in which the structure lists them.", "The supercells' electrons are smeared by 0.2 eV, which weakens any anomaly that comes from the Fermi surface.", "Wavevectors q are in the reciprocal axes of the conventional cell.", "The remaining notes are on the crystal's structure and ground state.", "One compound that might be among its lowest competing phases, La₁₃V₇O₁₅Se₁₆ (space group Cmc2_1, with 102 atoms in its primitive cell), went uncalculated, so the energy above the hull may be too low.", "Without a U, r²SCAN can turn an insulating oxide or halide with moments into a metal.", "r²SCAN can give a metal moments that are too large, or that the real one lacks, and can choose the wrong order."], "caution": "Some of these results are doubtful; see the notes after them.", "structure": {"origin_choice": 2, "cell": {"a": 3.917, "b": 18.22, "c": 10.526}, "sites": [["La", "2a", 0.25, 0.25, 0.2255], ["La", "4e", 0.25, 0.0847, 0.5906], ["La", "4e", 0.25, 0.6355, 0.0192], ["V", "2b", 0.25, 0.75, 0.3124], ["V", "4e", 0.25, 0.0572, 0.2517], ["O", "2b", 0.25, 0.75, 0.8998], ["O", "4e", 0.25, 0.1274, 0.1157], ["O", "4e", 0.25, 0.5024, 0.3944], ["O", "4e", 0.25, 0.6515, 0.2927], ["Se", "2a", 0.25, 0.25, 0.5347], ["Se", "2a", 0.25, 0.25, 0.8622], ["Se", "4e", 0.25, 0.0148, 0.8553], ["Se", "4e", 0.25, 0.6318, 0.6425]], "relaxed_in": "r²SCAN", "starting_structure": "a measured one from the Crystallography Open Database"}, "values": {"conductivity_W_per_m_K": null}, "ground_state": {"method": "r²SCAN", "program": "dft", "energy_above_hull_meV_per_atom": 0, "magnetic_order": "ferromagnetic", "kind_of_order_is_decided_in_this_method": false}, "notes_on_the_results": {"notes": ["The conductivity isn't settled, since the fitted force constants give imaginary phonons, among them one of 86i cm⁻¹ at q = (1/2, 1/2, 0) (in the Brillouin zone of Pmmn), with 57% of its kinetic energy on La (43% on La2) and 37% on O (20% on O3 and 16% on O2). That may be the fit's error or a real instability.", "With the imaginary modes simply left out, phono3py gives 0.96 W/(m K) at 600 K, as a mean over directions, with principal values from 0.56 to 1.6. That is by relaxation times and tunnelling, and without four-phonon scattering. It may be far off, and counts as no value. In our test in DFT, five real crystals with modes of up to 110i cm⁻¹ came out at 0.3 to 1.9 times their measured conductivities.", "The forces are those of the ferromagnetic state that was calculated, at 0 K. Heat that the spins carry is left out, and so is their scattering of phonons. That scattering would lower the lattice's part, above all where the spins are disordered. In r²SCAN the crystal has no gap, or one of under 0.1 eV. Heat that electrons carry, which is most of a good metal's, is left out, and so is their scattering of phonons. In our test, InAs, InSb and black phosphorus, whose calculated gaps are under 0.1 eV, came within 13% of their measured conductivities. Cu, TiC and θ-TaN came within 15% of the lattice's part in published calculations that have that scattering, but W was 4 times as high. Al was about 2 to 3.5 times as high as published even without it. TiN, HfN, TaC and NbC, which were checked for their high values, were 4 to 9 times as high as published lattice parts.", "Its stability wasn't tested further by a spectrum from frozen waves.", "The remaining notes are on the crystal's structure and ground state.", "The magnetic order is undecided, since the lowest states are too close to rank with confidence.", "The ground state's Fermi level lies about 0.1 eV above a gap of about 0.6 eV, with 2 electrons between them for every 42 atoms."]}, "run_times": {"this_property": ["Drawing of randomly displaced supercells: 2 s on 4 vCPUs (AMD EPYC).", "r²SCAN single point, 21 runs (spin-polarised): from 23 min (126 atoms, 18 k-points) to 77 min (210 atoms, 16 k-points) on 32 vCPUs (Intel Xeon), summing to 14 h.", "r²SCAN single point, 19 runs (spin-polarised): from 17 min (168 atoms, 2×2×2 k-mesh) to 58 min (168 atoms, 12 k-points) on 16 vCPUs, summing to 12 h.", "phono3py, harmonic phonons, after a fit of force constants to given forces (42 atoms, 99 q-points): 2.7 min on 16 vCPUs (AMD EPYC).", "phono3py, phonon Boltzmann transport by relaxation times with three-phonon scattering, after a fit of force constants to given forces (42 atoms, 99 q-points): 5.1 min on 16 vCPUs (AMD EPYC).", "Together these used 632 vCPU-hours."]}}